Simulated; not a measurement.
{"formula": "ZrVPt6", "space_group": "P4/mmm", "property": "plasma frequency and Fermi velocity", "method": {"name": "r²SCAN", "program": "The DFT code and BoltzTraP2 26.3.1", "known_error": "In our tests on 28 metals, its plasma frequencies missed the measured ones by 13% in the median and were mostly too high, most of all in the magnets Fe and FeSn, at 1.7 and 2.6 times the measured."}, "notes": ["BoltzTraP2 interpolated the bands from 1014 irreducible k-points. The sums over the Fermi surface are at 300 K, without spin–orbit coupling. The plasma frequency is Drude's, unscreened. All electrons are taken to have one mean free path λ, which isn't calculated. Correlations that make electrons heavier are left out.", "These are the figures of the magnetic order that is given, and can change much with that order.", "The remaining notes are on the crystal's structure and ground state.", "r²SCAN can give a metal moments that are too large, or that the real one lacks, and can choose the wrong order."], "structure": {"cell": {"a": 3.967, "c": 7.925}, "sites": [["Zr", "1a", 0, 0, 0], ["V", "1b", 0, 0, 0.5], ["Pt", "1c", 0.5, 0.5, 0], ["Pt", "1d", 0.5, 0.5, 0.5], ["Pt", "4i", 0, 0.5, 0.2562]], "relaxed_in": "r²SCAN", "starting_structure": "a calculated one from the Alexandria database"}, "values": {"plasma_frequency_eV": 3.23, "rms_fermi_velocity_1e5_m_per_s": 3.66, "resistivity_times_mean_free_path_1e-16_ohm_m2": 19.3, "lowest_plasma_frequency_eV": 3.15, "highest_plasma_frequency_eV": 3.27, "resistivity_times_mean_free_path_along_best_axis_1e-16_ohm_m2": 19.0, "resistivity_times_mean_free_path_along_worst_axis_1e-16_ohm_m2": 19.8, "spin_polarisation_of_current_percent": 10}, "ground_state": {"method": "r²SCAN", "program": "dft", "energy_above_hull_meV_per_atom": 21, "magnetic_order": "ferromagnetic"}, "notes_on_the_results": {"notes": ["The plasma frequency is 3.27 eV in the ab plane and 3.15 along c, with a root mean square of 3.23.", "The resistivity times λ is 19.0 × 10⁻¹⁶ Ω m² in the ab plane and 19.8 along c, with a harmonic mean of 19.3.", "The mean plasma frequency is 2.40 eV for the majority spin and 2.16 eV for the minority spin, which add in squares. In these sums the two spins have 0.32 and 0.15 states per eV and atom, with root-mean-square velocities of 3.30 and 4.33 × 10⁵ m/s. With one relaxation time, the current's spin polarisation is 10%, in favour of the majority spin."]}, "run_times": {"this_property": ["r²SCAN single point with band energies, 8 runs (8 atoms, 784 k-points, spin-polarised): from 13 s (bands at 165 k-points) to 25 s (bands at 507 k-points) on 16 vCPUs (AMD EPYC), summing to 2.7 min.", "BoltzTraP2, band interpolation and Boltzmann transport, 4 runs (8 atoms, 19 bands): from 10 s (72 irreducible k-points) to 39 s (1,014 irreducible k-points) on 4 vCPUs (AMD EPYC), summing to 90 s.", "Together these used 49 vCPU-minutes."]}}